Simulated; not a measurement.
{"formula": "Li3TlTiS4", "space_group": "P-43m", "property": "point defect", "of": {"defect": "S vacancy"}, "method": {"name": "HSE06 supercell at one k-point, with the atoms held where r²SCAN+rVV10 left them after a search in PBEsol, and corrected for its size, with a higher spin's energy counted from its closed shell's by a second code", "program": "VASP 6.6.1, with our DFT code for the band gap and the permittivities, our DFT code for the energy of a higher spin against its closed shell, and pydefect 0.10.1 for the correction", "known_error": "Seven anion vacancies' levels were 0.5 eV from measured ones on average. None of those checks against measurement had a state whose energy was counted from its closed shell's by a second code, as one is here."}, "notes": ["Charges from +2 to 0 were calculated, in a supercell of 54 atoms whose images lie 10.5 Å apart. There, at one mean-value k-point, away from Γ, VASP relaxed six defect structures with PBEsol, and then, with r²SCAN+rVV10, the best at each charge that the defect held. A relaxation stops, often at its first step in the second functional, once it is predicted to gain under 4 meV more in the first or 8 meV in the second, and that gain is counted. One that runs out of steps may have up to 50 meV left. The size correction (after Kumagai and Oba) uses a static permittivity of 7.6.", "The remaining notes are on the crystal's structure and ground state.", "The gap in r²SCAN+rVV10 is typically 20 to 30% too narrow, by our tests."], "caution": "Some of these results are doubtful; see the notes after them.", "values": {"host_band_gap_eV": 3.6, "stable_charges": [2, 1, 0], "further_charges_may_be_stable": true, "transition_levels": [{"charges": "+2/+1", "above_valence_band_eV": 0.58, "below_conduction_band_eV": 3.02}, {"charges": "+1/0", "above_valence_band_eV": 2.78, "below_conduction_band_eV": 0.83}]}, "structure": {"cell": {"a": 6.075}, "sites": [["Li", "3c", 0, 0.5, 0.5], ["Tl", "1a", 0, 0, 0], ["Ti", "1b", 0.5, 0.5, 0.5], ["S", "4e", 0.2869, 0.2869, 0.2869]], "relaxed_in": "r²SCAN+rVV10", "starting_structure": "a calculated one, made by putting other elements into a structure from the Materials Project or the Crystallography Open Database and relaxing it with the learned potential PET-OMat"}, "ground_state": {"method": "r²SCAN+rVV10", "program": "our DFT code", "energy_above_hull_meV_per_atom": 75, "magnetic_order": "none"}, "notes_on_the_results": {"notes": ["VASP then ran HSE06 on three of the defect's structures and on the perfect cell, with the atoms held. Those are the states that were stable in r²SCAN or might become so, and the hybrid hasn't tested any other charge. The valence-band top is the perfect cell's highest level, moved by r²SCAN's step from its k-point to the true top, and the gap of 3.6 eV is HSE06's by our DFT code. These values leave out spin–orbit coupling.", "As the Fermi level rises through the gap, the defect's charge goes from +2 to +1, then 0. (+2/+1) lies 0.58 eV above the valence-band top and 3.02 eV below the conduction-band bottom. (+1/0) lies 2.78 eV above the valence-band top and 0.83 eV below the conduction-band bottom. No negative state was found to be stable in the gap.", "Counting from the valence-band top, the study from r²SCAN+rVV10's energies, in the same gap, has (+2/+1) at 0.67 eV; (+1/0) at 2.61 eV.", "At a charge of +2, its nearest Ti (at first 2.24 Å away) moves about 0.1 Å inwards, and its 3 nearest Li (at first 2.53 Å away) move about 0.85 Å outwards. At a charge of +1, with one unpaired electron and 87% of the atoms' spin on one Ti, its nearest Ti (at first 2.24 Å away) moves about 0.1 Å outwards, and its 3 nearest Li (at first 2.53 Å away) move about 0.5 Å outwards. At a charge of 0, with two unpaired electrons and 73% of the atoms' spin on one Ti, its nearest Ti (at first 2.24 Å away) moves about 0.1 Å inwards, and its 3 nearest Li (at first 2.53 Å away) move about 0.45 Å outwards.", "Where a closed shell's last filled and first empty orbitals lay close in energy and were at least partly localised, our DFT code relaxed it in r²SCAN+rVV10 both without spin and as a triplet. For the charge of 0, where they lay 0.84 eV apart, the triplet lies 0.08 eV higher than the closed shell. So the spin at 0 is unsure in r²SCAN+rVV10. Our DFT code then ran HSE06 on both spins, each held at its own structure in r²SCAN+rVV10. The higher spin's energy is VASP's for the closed shell plus our DFT code's difference, and its atoms' spins are our DFT code's, by Hirshfeld's partition. In HSE06 the triplet at 0 is 0.04 eV lower than the closed shell, and takes its place. That is too near for HSE06 to settle the spin. No state with opposed spins and no net moment was sought.", "No run was made at a negative charge, since the search stops where PBEsol shows no level of the defect's own for more electrons, so such a state isn't ruled out.", "Each charge's spin was chosen at a k-point that splits degenerate levels, and in PBEsol unless another came close there or a triplet was run as above, so a higher one may be the true one.", "In the study in r²SCAN, the last hole at a charge of +2 is bound hardly more deeply, if at all, than one that traps itself in the perfect crystal, which gains 0.55 eV with its self-interaction avoided. So it may belong or pass to the host, and that charge may not be stable. In such a compound of Tl, HSE06's gap may be too wide as well as too narrow, and the levels' depths err with it."]}, "run_times": {"this_property": ["Our DFT code, r²SCAN single point, 2 runs (9 atoms): 7 s (256 k-points) and 8 s (54 k-points) on 4 vCPUs (AMD EPYC).", "Our DFT code, r²SCAN single point with band energies, 3 runs (9 atoms): from 8 s (54 k-points, bands at 19 k-points) to 8 s (5×5×5 k-mesh, bands at 4 k-points) on 4 vCPUs, summing to 24 s.", "Our DFT code, HSE06 single point with band energies, 2 runs (9 atoms, 54 k-points): 23 s (bands at 2 k-points) and 30 s (bands at 1 k-point) on 16 vCPUs (Intel Xeon).", "Our DFT code, r²SCAN DFPT Γ-point phonons, permittivity and Born charges with their ground state (9 atoms, 5×5×5 k-mesh, further k-points of its own for the field's response): 20 s on 16 vCPUs (Intel Xeon).", "pydefect, finite-size charge corrections, 8 runs: 2 to 3 s each on 4 vCPUs, summing to 18 s.", "Our DFT code, r²SCAN+rVV10 relaxation of a supercell's atoms, to compare its spins, 2 runs (53 atoms, 1 k-point): 99 s (2 steps) and 7.4 min (spin-polarised, 5 steps) on 4 vCPUs (Intel Xeon).", "Our DFT code, HSE06 single point of a supercell, to compare its spins, 2 runs (53 atoms, 1 k-point): 2.6 min and 6.5 min (spin-polarised) on 4 vCPUs (Intel Xeon).", "Its runs, timed or not, include those on the perfect crystal, and the semilocal search for the defect's structures."]}}